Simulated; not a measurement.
{"material": "amorphous Sc₂Ti₂O₇ on GaN", "family": "amorphous insulators on GaN and silicon carbide", "design": {"channel": "GaN", "host": "Ti", "guest": "Sc", "share": 0.5, "nitrogen": 0}, "what": "one periodic stack of amorphous Sc₂Ti₂O₇ and GaN(0001), with two interfaces", "formula": "Ga120Sc20Ti20H18N120O79", "method": "Quenched from the melt with the learned potential PET-MAD, and partly relaxed in r²SCAN with the channel's inner planes held. The barriers use this stack's line-up, HSE06 edges for the channel, and dielectric-dependent PBE0 edges for the vibrating glass. The channel is two mirrored halves, whose backs are capped with hydrogen and face each other across a gap.", "check_against_measurements": {"summary": "Barriers for holes were compared with 18 photoemission values from three groups, mostly of simple oxides on GaN. A change of insulator within one group's values was 0.63 eV off, against 1.03 eV for predicting no change, but among the metal oxides alone it was hardly better than predicting no change. Barriers for electrons failed the same check (1.6 eV off, no better than no change), and oxynitrides, the interface's own dipole and the other properties are unchecked.", "properties": {"barrier for holes": {"bar": "missed, with an error in a change of 0.63 eV, where 0.5 was allowed and predicting no change gives 1.03", "least_change_taken_as_resolved": "0.65 eV"}}, "failed": {"barrier for electrons": "an error in a change of 1.63 eV, against a bar of 0.50 and 1.60 for predicting no change"}}, "known_limit": "Against 12 measured cases on GaN and SiC, ten of this method's conduction edges were within about 0.8 eV, as often high as low. MgO's was about 3 eV too low, and that of an oxide of Al and Ti 1.5 eV too high. So a change in the barrier for electrons between insulators was no better than predicting none.", "caveats": ["By our own rule, a cell is partly crystallised if its cations' strongest Bragg peak is over half a perfect crystal's. Glassy ones have 0.15 to 0.4 of it, and some lie between.", "The hybrid's gaps of these glasses can miss those of real films by about 2 eV either way. Silica's is 9.9 eV against a measured 8.9 (Afanas'ev and Stesmans, 2000), and MgO's barriers on GaN are 2.3 eV for holes and 0.1 for electrons, against a measured 1.2 and 2.8 (Supardan and colleagues, 2019)."], "against_photoemission": "This very pair wasn't compared. In the check's TiO₂ on GaN, the insulator's conduction edge over the channel's valence edge is 0.53 eV above one group's measured value, and the barrier for holes is 0.34 eV above one group's measured value. This design may miss by another amount.", "quench_ps": 13.8, "partly_crystallised": false, "strongest_bragg_peak_of_the_cations": 0.358, "barriers_ev": {"electrons": 1.436, "holes": 0.494}, "r2scan_gap_at_one_k_point_ev": 2.3, "largest_force_left_ev_angstrom": 0.927, "structure_from_learned_potential": {"lattice_angstrom": [[9.567, 5.524, 0.0], [-9.567, 5.524, 0.0], [0.0, 0.0, 46.424]], "sites_fractional": [["Ga", 0.0018, 0.5012, 0.6036], ["Ga", 0.1699, 0.8311, 0.6034], ["Ga", 0.9966, 0.9989, 0.6049], ["Ga", 0.1672, 0.3311, 0.6045], ["Ga", 0.3344, 0.6665, 0.6006], ["Ga", 0.3282, 0.162, 0.6038], ["Ga", 0.4994, 0.5056, 0.6077], ["Ga", 0.6674, 0.8406, 0.6034], ["Ga", 0.497, 0.9955, 0.607], ["Ga", 0.6675, 0.3268, 0.6082], ["Ga", 0.8335, 0.6675, 0.5975], ["Ga", 0.8363, 0.1662, 0.6041], ["N", 0.1648, 0.6637, 0.589], ["N", 0.3358, 0.9984, 0.59], ["N", 0.1622, 0.1629, 0.5901], ["N", 0.3344, 0.4971, 0.5903], ["N", 0.4997, 0.8362, 0.5892], ["N", 0.5022, 0.3357, 0.5946], ["N", 0.6668, 0.6695, 0.5911], ["N", 0.8339, 0.0018, 0.5892], ["N", 0.6648, 0.1625, 0.5921], ["N", 0.8298, 0.4968, 0.5915], ["N", 0.0023, 0.834, 0.5907], ["N", 0.0014, 0.3346, 0.5905], ["Ga", 0.1663, 0.6663, 0.5476], ["Ga", 0.3348, 0.9998, 0.5485], ["Ga", 0.1658, 0.1661, 0.5484], ["Ga", 0.3334, 0.4988, 0.5484], ["Ga", 0.5003, 0.8352, 0.5479], ["Ga", 0.5008, 0.3341, 0.5501], ["Ga", 0.6645, 0.6669, 0.5481], ["Ga", 0.8336, 0.0006, 0.548], ["Ga", 0.6657, 0.1652, 0.5494], ["Ga", 0.8325, 0.4974, 0.5481], ["Ga", 0.0022, 0.8356, 0.5478], ["Ga", 0.0005, 0.333, 0.5485], ["N", 0.0, 0.5, 0.5346], ["N", 0.1667, 0.8333, 0.5346], ["N", 0.0, 0.0, 0.5346], ["N", 0.1667, 0.3333, 0.5346], ["N", 0.3333, 0.6667, 0.5346], ["N", 0.3333, 0.1667, 0.5346], ["N", 0.5, 0.5, 0.5346], ["N", 0.6667, 0.8333, 0.5346], ["N", 0.5, 0.0, 0.5346], ["N", 0.6667, 0.3333, 0.5346], ["N", 0.8333, 0.6667, 0.5346], ["N", 0.8333, 0.1667, 0.5346], ["Ga", 0.0, 0.5, 0.4925], ["Ga", 0.1667, 0.8333, 0.4925], ["Ga", 0.0, 0.0, 0.4925], ["Ga", 0.1667, 0.3333, 0.4925], ["Ga", 0.3333, 0.6667, 0.4925], ["Ga", 0.3333, 0.1667, 0.4925], ["Ga", 0.5, 0.5, 0.4925], ["Ga", 0.6667, 0.8333, 0.4925], ["Ga", 0.5, 0.0, 0.4925], ["Ga", 0.6667, 0.3333, 0.4925], ["Ga", 0.8333, 0.6667, 0.4925], ["Ga", 0.8333, 0.1667, 0.4925], ["N", 0.1667, 0.6667, 0.4787], ["N", 0.3333, 1.0, 0.4787], ["N", 0.1667, 0.1667, 0.4787], ["N", 0.3333, 0.5, 0.4787], ["N", 0.5, 0.8333, 0.4787], ["N", 0.5, 0.3333, 0.4787], ["N", 0.6667, 0.6667, 0.4787], ["N", 0.8333, 1.0, 0.4787], ["N", 0.6667, 0.1667, 0.4787], ["N", 0.8333, 0.5, 0.4787], ["N", 0.0, 0.8333, 0.4787], ["N", 1.0, 0.3333, 0.4787], ["Ga", 0.1667, 0.6667, 0.4365], ["Ga", 0.3333, 1.0, 0.4365], ["Ga", 0.1667, 0.1667, 0.4365], ["Ga", 0.3333, 0.5, 0.4365], ["Ga", 0.5, 0.8333, 0.4365], ["Ga", 0.5, 0.3333, 0.4365], ["Ga", 0.6667, 0.6667, 0.4365], ["Ga", 0.8333, 1.0, 0.4365], ["Ga", 0.6667, 0.1667, 0.4365], ["Ga", 0.8333, 0.5, 0.4365], ["Ga", 0.0, 0.8333, 0.4365], ["Ga", 1.0, 0.3333, 0.4365], ["N", 0.0, 0.5, 0.4228], ["N", 0.1667, 0.8333, 0.4228], ["N", 0.0, 0.0, 0.4228], ["N", 0.1667, 0.3333, 0.4228], ["N", 0.3333, 0.6667, 0.4228], ["N", 0.3333, 0.1667, 0.4228], ["N", 0.5, 0.5, 0.4228], ["N", 0.6667, 0.8333, 0.4228], ["N", 0.5, 0.0, 0.4228], ["N", 0.6667, 0.3333, 0.4228], ["N", 0.8333, 0.6667, 0.4228], ["N", 0.8333, 0.1667, 0.4228], ["Ga", 0.0, 0.5, 0.3806], ["Ga", 0.1667, 0.8333, 0.3806], ["Ga", 0.0, 0.0, 0.3806], ["Ga", 0.1667, 0.3333, 0.3806], ["Ga", 0.3333, 0.6667, 0.3806], ["Ga", 0.3333, 0.1667, 0.3806], ["Ga", 0.5, 0.5, 0.3806], ["Ga", 0.6667, 0.8333, 0.3806], ["Ga", 0.5, 0.0, 0.3806], ["Ga", 0.6667, 0.3333, 0.3806], ["Ga", 0.8333, 0.6667, 0.3806], ["Ga", 0.8333, 0.1667, 0.3806], ["N", 0.1667, 0.6667, 0.3668], ["N", 0.3333, 1.0, 0.3668], ["N", 0.1667, 0.1667, 0.3668], ["N", 0.3333, 0.5, 0.3668], ["N", 0.5, 0.8333, 0.3668], ["N", 0.5, 0.3333, 0.3668], ["N", 0.6667, 0.6667, 0.3668], ["N", 0.8333, 1.0, 0.3668], ["N", 0.6667, 0.1667, 0.3668], ["N", 0.8333, 0.5, 0.3668], ["N", 0.0, 0.8333, 0.3668], ["N", 1.0, 0.3333, 0.3668], ["H", 0.3333, 1.0, 0.3448], ["H", 0.1667, 0.1667, 0.3448], ["H", 0.3333, 0.5, 0.3448], ["H", 0.5, 0.8333, 0.3448], ["H", 0.6667, 0.6667, 0.3448], ["H", 0.6667, 0.1667, 0.3448], ["H", 0.8333, 0.5, 0.3448], ["H", 0.0, 0.8333, 0.3448], ["H", 1.0, 0.3333, 0.3448], ["Ga", 0.0005, 0.5024, 0.0002], ["Ga", 0.169, 0.8393, 0.0009], ["Ga", 0.9968, 0.0033, 0.9998], ["Ga", 0.1709, 0.3354, 0.0009], ["Ga", 0.3344, 0.6693, 0.0013], ["Ga", 0.3333, 0.1669, 1.0], ["Ga", 0.5029, 0.503, 0.9999], ["Ga", 0.6685, 0.8359, 0.9986], ["Ga", 0.4992, 0.0049, 0.0004], ["Ga", 0.6689, 0.3377, 0.9994], ["Ga", 0.8352, 0.6694, 0.9998], ["Ga", 0.8326, 0.1686, 0.0001], ["N", 0.1667, 0.6698, 0.0138], ["N", 0.3349, 0.0036, 0.015], ["N", 0.1656, 0.1672, 0.0135], ["N", 0.3361, 0.5032, 0.0144], ["N", 0.5016, 0.8371, 0.0131], ["N", 0.5012, 0.3349, 0.0136], ["N", 0.6689, 0.6704, 0.0134], ["N", 0.8313, 0.002, 0.0141], ["N", 0.6673, 0.1699, 0.0137], ["N", 0.8357, 0.5031, 0.014], ["N", 0.9998, 0.8376, 0.0139], ["N", 0.0017, 0.3349, 0.0132], ["Ga", 0.1665, 0.6671, 0.056], ["Ga", 0.3338, 0.0006, 0.0564], ["Ga", 0.1665, 0.1663, 0.0558], ["Ga", 0.3341, 0.5004, 0.0562], ["Ga", 0.5009, 0.8342, 0.0556], ["Ga", 0.5004, 0.3335, 0.0556], ["Ga", 0.6671, 0.6674, 0.0555], ["Ga", 0.8329, 0.9999, 0.0558], ["Ga", 0.6668, 0.1672, 0.0558], ["Ga", 0.8336, 0.5004, 0.0559], ["Ga", 0.9997, 0.8339, 0.0558], ["Ga", 0.0001, 0.3334, 0.0557], ["N", 0.0, 0.5, 0.0697], ["N", 0.1667, 0.8333, 0.0697], ["N", 0.0, 0.0, 0.0697], ["N", 0.1667, 0.3333, 0.0697], ["N", 0.3333, 0.6667, 0.0697], ["N", 0.3333, 0.1667, 0.0697], ["N", 0.5, 0.5, 0.0697], ["N", 0.6667, 0.8333, 0.0697], ["N", 0.5, 0.0, 0.0697], ["N", 0.6667, 0.3333, 0.0697], ["N", 0.8333, 0.6667, 0.0697], ["N", 0.8333, 0.1667, 0.0697], ["Ga", 0.0, 0.5, 0.1119], ["Ga", 0.1667, 0.8333, 0.1119], ["Ga", 0.0, 0.0, 0.1119], ["Ga", 0.1667, 0.3333, 0.1119], ["Ga", 0.3333, 0.6667, 0.1119], ["Ga", 0.3333, 0.1667, 0.1119], ["Ga", 0.5, 0.5, 0.1119], ["Ga", 0.6667, 0.8333, 0.1119], ["Ga", 0.5, 0.0, 0.1119], ["Ga", 0.6667, 0.3333, 0.1119], ["Ga", 0.8333, 0.6667, 0.1119], ["Ga", 0.8333, 0.1667, 0.1119], ["N", 0.1667, 0.6667, 0.1257], ["N", 0.3333, 1.0, 0.1257], ["N", 0.1667, 0.1667, 0.1257], ["N", 0.3333, 0.5, 0.1257], ["N", 0.5, 0.8333, 0.1257], ["N", 0.5, 0.3333, 0.1257], ["N", 0.6667, 0.6667, 0.1257], ["N", 0.8333, 1.0, 0.1257], ["N", 0.6667, 0.1667, 0.1257], ["N", 0.8333, 0.5, 0.1257], ["N", 0.0, 0.8333, 0.1257], ["N", 1.0, 0.3333, 0.1257], ["Ga", 0.1667, 0.6667, 0.1678], ["Ga", 0.3333, 1.0, 0.1678], ["Ga", 0.1667, 0.1667, 0.1678], ["Ga", 0.3333, 0.5, 0.1678], ["Ga", 0.5, 0.8333, 0.1678], ["Ga", 0.5, 0.3333, 0.1678], ["Ga", 0.6667, 0.6667, 0.1678], ["Ga", 0.8333, 1.0, 0.1678], ["Ga", 0.6667, 0.1667, 0.1678], ["Ga", 0.8333, 0.5, 0.1678], ["Ga", 0.0, 0.8333, 0.1678], ["Ga", 1.0, 0.3333, 0.1678], ["N", 0.0, 0.5, 0.1816], ["N", 0.1667, 0.8333, 0.1816], ["N", 0.0, 0.0, 0.1816], ["N", 0.1667, 0.3333, 0.1816], ["N", 0.3333, 0.6667, 0.1816], ["N", 0.3333, 0.1667, 0.1816], ["N", 0.5, 0.5, 0.1816], ["N", 0.6667, 0.8333, 0.1816], ["N", 0.5, 0.0, 0.1816], ["N", 0.6667, 0.3333, 0.1816], ["N", 0.8333, 0.6667, 0.1816], ["N", 0.8333, 0.1667, 0.1816], ["Ga", 0.0, 0.5, 0.2238], ["Ga", 0.1667, 0.8333, 0.2238], ["Ga", 0.0, 0.0, 0.2238], ["Ga", 0.1667, 0.3333, 0.2238], ["Ga", 0.3333, 0.6667, 0.2238], ["Ga", 0.3333, 0.1667, 0.2238], ["Ga", 0.5, 0.5, 0.2238], ["Ga", 0.6667, 0.8333, 0.2238], ["Ga", 0.5, 0.0, 0.2238], ["Ga", 0.6667, 0.3333, 0.2238], ["Ga", 0.8333, 0.6667, 0.2238], ["Ga", 0.8333, 0.1667, 0.2238], ["N", 0.1667, 0.6667, 0.2376], ["N", 0.3333, 1.0, 0.2376], ["N", 0.1667, 0.1667, 0.2376], ["N", 0.3333, 0.5, 0.2376], ["N", 0.5, 0.8333, 0.2376], ["N", 0.5, 0.3333, 0.2376], ["N", 0.6667, 0.6667, 0.2376], ["N", 0.8333, 1.0, 0.2376], ["N", 0.6667, 0.1667, 0.2376], ["N", 0.8333, 0.5, 0.2376], ["N", 0.0, 0.8333, 0.2376], ["N", 1.0, 0.3333, 0.2376], ["H", 0.3333, 1.0, 0.2595], ["H", 0.1667, 0.1667, 0.2595], ["H", 0.3333, 0.5, 0.2595], ["H", 0.5, 0.8333, 0.2595], ["H", 0.6667, 0.6667, 0.2595], ["H", 0.6667, 0.1667, 0.2595], ["H", 0.8333, 0.5, 0.2595], ["H", 0.0, 0.8333, 0.2595], ["H", 1.0, 0.3333, 0.2595], ["O", 0.1846, 0.3187, 0.6432], ["O", 0.7089, 0.3084, 0.6468], ["O", 0.0219, 0.812, 0.8614], ["Sc", 0.7123, 0.978, 0.876], ["O", 0.7409, 0.4186, 0.8534], ["Ti", 0.662, 0.7423, 0.8353], ["O", 0.8504, 0.6713, 0.9601], ["O", 0.7991, 0.3342, 0.9089], ["Sc", 0.4805, 0.839, 0.9365], ["O", 0.2033, 0.8183, 0.752], ["O", 0.6991, 0.3474, 0.9604], ["O", 0.5578, 0.7985, 0.8562], ["Sc", 0.3556, 0.3348, 0.936], ["O", 0.198, 0.3604, 0.9607], ["Sc", 0.3226, 0.7599, 0.7267], ["O", 0.989, 0.1185, 0.6901], ["Sc", 0.7283, 0.4708, 0.7561], ["O", 0.1284, 0.1276, 0.8529], ["Ti", 0.874, 0.7208, 0.8872], ["O", 0.6392, 0.7628, 0.7963], ["Ti", 0.5052, 0.707, 0.6628], ["O", 0.4993, 0.5518, 0.8432], ["O", 0.8179, 0.918, 0.8481], ["O", 0.975, 0.3508, 0.8595], ["O", 0.0009, 0.5029, 0.6437], ["O", 0.3253, 0.6644, 0.9608], ["O", 0.9765, 0.5635, 0.8162], ["Sc", 0.1973, 0.4349, 0.7729], ["O", 0.082, 0.4135, 0.6868], ["O", 0.6648, 0.8392, 0.9583], ["O", 0.3298, 0.8606, 0.9136], ["O", 0.2334, 0.0984, 0.7407], ["O", 0.3483, 0.6836, 0.6397], ["O", 0.69, 0.1282, 0.8614], ["Ti", 0.3833, 0.2325, 0.7181], ["Sc", 0.3959, 0.6155, 0.8766], ["Sc", 0.8508, 0.5099, 0.9351], ["O", 0.7961, 0.9769, 0.7452], ["O", 0.5075, 0.5026, 0.9605], ["O", 0.3017, 0.3246, 0.7015], ["Sc", 0.1241, 0.5134, 0.8337], ["O", 0.9652, 0.9969, 0.9597], ["Ti", 0.8004, 0.3067, 0.8697], ["O", 0.003, 0.695, 0.9102], ["O", 0.3713, 0.669, 0.6913], ["O", 0.2145, 0.7986, 0.6961], ["Sc", 0.3243, 0.3725, 0.8269], ["Ti", 0.6537, 0.9195, 0.721], ["O", 0.9127, 0.1098, 0.9032], ["Sc", 0.0127, 0.0801, 0.7485], ["Ti", 0.8728, 0.3411, 0.664], ["Ti", 0.1953, 0.8158, 0.8816], ["O", 0.3935, 0.4782, 0.7814], ["O", 0.2283, 0.2328, 0.9032], ["Sc", 0.6476, 0.1811, 0.934], ["Sc", 0.6273, 0.6443, 0.9303], ["O", 0.8359, 0.8275, 0.9116], ["O", 0.1442, 0.3352, 0.8083], ["Sc", 0.0118, 0.8554, 0.9402], ["Ti", 0.9894, 0.3958, 0.7272], ["O", 0.5172, 0.5683, 0.6457], ["Sc", 0.193, 0.6478, 0.6673], ["Ti", 0.145, 0.9121, 0.7261], ["O", 0.4683, 0.1654, 0.915], ["Ti", 0.5599, 0.0778, 0.6824], ["Ti", 0.8301, 0.0236, 0.9371], ["Ti", 0.2666, 0.1284, 0.875], ["O", 0.152, 0.5577, 0.7383], ["O", 0.2781, 0.1031, 0.6404], ["O", 0.4074, 0.2766, 0.8549], ["O", 0.657, 0.0037, 0.9176], ["O", 0.8946, 0.4218, 0.7562], ["O", 0.6454, 0.8695, 0.6417], ["O", 0.6644, 0.6274, 0.7504], ["O", 0.8464, 0.3788, 0.7002], ["O", 0.8196, 0.1531, 0.9599], ["O", 0.177, 0.9793, 0.911], ["Sc", 0.5774, 0.4501, 0.8724], ["O", 0.5127, 0.7195, 0.9108], ["O", 0.2436, 0.4393, 0.8571], ["O", 0.2895, 0.9792, 0.8624], ["O", 0.978, 0.8863, 0.7346], ["O", 0.8665, 0.1759, 0.6442], ["O", 0.7397, 0.6417, 0.857], ["O", 0.4697, 0.4793, 0.9036], ["O", 0.6863, 0.46, 0.7976], ["O", 0.5031, 0.7648, 0.7441], ["O", 0.0153, 0.5006, 0.9594], ["O", 0.2237, 0.6834, 0.8638], ["Ti", 0.2626, 0.9745, 0.6651], ["O", 0.1766, 0.877, 0.9623], ["Sc", 0.9915, 0.9452, 0.8297], ["Ti", 0.8354, 0.0067, 0.6664], ["O", 0.6867, 0.8351, 0.6912], ["O", 0.1452, 0.9834, 0.6891], ["O", 0.3295, 0.1679, 0.9604], ["O", 0.9925, 0.9963, 0.7874], ["O", 0.181, 0.4723, 0.9089], ["Ti", 0.328, 0.0171, 0.9346], ["Sc", 0.094, 0.2779, 0.8829], ["Sc", 0.0624, 0.6265, 0.7725], ["O", 0.2063, 0.5941, 0.7946], ["O", 0.4294, 0.1335, 0.691], ["O", 0.4871, 0.0121, 0.9601], ["O", 0.049, 0.2811, 0.7437], ["O", 0.9266, 0.9566, 0.6419], ["O", 0.4744, 0.9974, 0.6485], ["Sc", 0.8452, 0.7955, 0.7703], ["O", 0.7293, 0.0913, 0.6913], ["O", 0.7289, 0.5498, 0.9076], ["Ti", 0.8154, 0.5624, 0.8231], ["O", 0.1735, 0.8078, 0.6424], ["Ti", 0.1749, 0.5025, 0.9452], ["Ti", 0.1462, 0.2883, 0.6803], ["Ti", 0.5331, 0.6459, 0.7677], ["O", 0.541, 0.3349, 0.7359], ["O", 0.9053, 0.6568, 0.7626], ["O", 0.8562, 0.7474, 0.8125], ["O", 0.4951, 0.951, 0.7121]]}, "structure_after_r2scan": {"lattice_angstrom": [[9.567, 5.524, 0.0], [-9.567, 5.524, 0.0], [0.0, 0.0, 46.424]], "sites_fractional": [["Ga", 0.0026, 0.5048, 0.6039], ["Ga", 0.1731, 0.836, 0.6043], ["Ga", 0.997, 0.9985, 0.6045], ["Ga", 0.1681, 0.3346, 0.6051], ["Ga", 0.3364, 0.67, 0.6014], ["Ga", 0.3315, 0.1651, 0.6045], ["Ga", 0.4976, 0.5041, 0.6071], ["Ga", 0.6667, 0.8379, 0.6056], ["Ga", 0.5001, 0.9993, 0.609], ["Ga", 0.669, 0.3338, 0.6056], ["Ga", 0.835, 0.6707, 0.598], ["Ga", 0.8339, 0.168, 0.6023], ["N", 0.1668, 0.668, 0.5895], ["N", 0.3392, 0.0022, 0.5907], ["N", 0.1643, 0.1654, 0.591], ["N", 0.3336, 0.4996, 0.5901], ["N", 0.5036, 0.8403, 0.5902], ["N", 0.5018, 0.3374, 0.5931], ["N", 0.6668, 0.6696, 0.5912], ["N", 0.8324, 0.0014, 0.5896], ["N", 0.6639, 0.1651, 0.5915], ["N", 0.8335, 0.5022, 0.5903], ["N", 0.0049, 0.8353, 0.5904], ["N", 0.0015, 0.3366, 0.5906], ["Ga", 0.1666, 0.667, 0.5481], ["Ga", 0.3356, 0.0004, 0.549], ["Ga", 0.1664, 0.1667, 0.5489], ["Ga", 0.3332, 0.4994, 0.5485], ["Ga", 0.5012, 0.8361, 0.5488], ["Ga", 0.5003, 0.3343, 0.5498], ["Ga", 0.6645, 0.6671, 0.5484], ["Ga", 0.8328, 0.9998, 0.5483], ["Ga", 0.6647, 0.1648, 0.5492], ["Ga", 0.8333, 0.4987, 0.5479], ["Ga", 0.0026, 0.8353, 0.5479], ["Ga", 0.001, 0.3338, 0.5486], ["N", 0.0, 0.5, 0.5346], ["N", 0.1667, 0.8333, 0.5346], ["N", 0.0, 0.0, 0.5346], ["N", 0.1667, 0.3333, 0.5346], ["N", 0.3333, 0.6667, 0.5346], ["N", 0.3333, 0.1667, 0.5346], ["N", 0.5, 0.5, 0.5346], ["N", 0.6667, 0.8333, 0.5346], ["N", 0.5, 0.0, 0.5346], ["N", 0.6667, 0.3333, 0.5346], ["N", 0.8333, 0.6667, 0.5346], ["N", 0.8333, 0.1667, 0.5346], ["Ga", 0.0, 0.5, 0.4925], ["Ga", 0.1667, 0.8333, 0.4925], ["Ga", 0.0, 0.0, 0.4925], ["Ga", 0.1667, 0.3333, 0.4925], ["Ga", 0.3333, 0.6667, 0.4925], ["Ga", 0.3333, 0.1667, 0.4925], ["Ga", 0.5, 0.5, 0.4925], ["Ga", 0.6667, 0.8333, 0.4925], ["Ga", 0.5, 0.0, 0.4925], ["Ga", 0.6667, 0.3333, 0.4925], ["Ga", 0.8333, 0.6667, 0.4925], ["Ga", 0.8333, 0.1667, 0.4925], ["N", 0.1667, 0.6667, 0.4787], ["N", 0.3333, 1.0, 0.4787], ["N", 0.1667, 0.1667, 0.4787], ["N", 0.3333, 0.5, 0.4787], ["N", 0.5, 0.8333, 0.4787], ["N", 0.5, 0.3333, 0.4787], ["N", 0.6667, 0.6667, 0.4787], ["N", 0.8333, 1.0, 0.4787], ["N", 0.6667, 0.1667, 0.4787], ["N", 0.8333, 0.5, 0.4787], ["N", 0.0, 0.8333, 0.4787], ["N", 1.0, 0.3333, 0.4787], ["Ga", 0.1667, 0.6667, 0.4365], ["Ga", 0.3333, 1.0, 0.4365], ["Ga", 0.1667, 0.1667, 0.4365], ["Ga", 0.3333, 0.5, 0.4365], ["Ga", 0.5, 0.8333, 0.4365], ["Ga", 0.5, 0.3333, 0.4365], ["Ga", 0.6667, 0.6667, 0.4365], ["Ga", 0.8333, 1.0, 0.4365], ["Ga", 0.6667, 0.1667, 0.4365], ["Ga", 0.8333, 0.5, 0.4365], ["Ga", 0.0, 0.8333, 0.4365], ["Ga", 1.0, 0.3333, 0.4365], ["N", 0.0, 0.5, 0.4228], ["N", 0.1667, 0.8333, 0.4228], ["N", 0.0, 0.0, 0.4228], ["N", 0.1667, 0.3333, 0.4228], ["N", 0.3333, 0.6667, 0.4228], ["N", 0.3333, 0.1667, 0.4228], ["N", 0.5, 0.5, 0.4228], ["N", 0.6667, 0.8333, 0.4228], ["N", 0.5, 0.0, 0.4228], ["N", 0.6667, 0.3333, 0.4228], ["N", 0.8333, 0.6667, 0.4228], ["N", 0.8333, 0.1667, 0.4228], ["Ga", 0.0, 0.5, 0.3806], ["Ga", 0.1667, 0.8333, 0.3806], ["Ga", 0.0, 0.0, 0.3806], ["Ga", 0.1667, 0.3333, 0.3806], ["Ga", 0.3333, 0.6667, 0.3806], ["Ga", 0.3333, 0.1667, 0.3806], ["Ga", 0.5, 0.5, 0.3806], ["Ga", 0.6667, 0.8333, 0.3806], ["Ga", 0.5, 0.0, 0.3806], ["Ga", 0.6667, 0.3333, 0.3806], ["Ga", 0.8333, 0.6667, 0.3806], ["Ga", 0.8333, 0.1667, 0.3806], ["N", 0.1667, 0.6667, 0.3668], ["N", 0.3333, 1.0, 0.3668], ["N", 0.1667, 0.1667, 0.3668], ["N", 0.3333, 0.5, 0.3668], ["N", 0.5, 0.8333, 0.3668], ["N", 0.5, 0.3333, 0.3668], ["N", 0.6667, 0.6667, 0.3668], ["N", 0.8333, 1.0, 0.3668], ["N", 0.6667, 0.1667, 0.3668], ["N", 0.8333, 0.5, 0.3668], ["N", 0.0, 0.8333, 0.3668], ["N", 1.0, 0.3333, 0.3668], ["H", 0.3333, 1.0, 0.3448], ["H", 0.1667, 0.1667, 0.3448], ["H", 0.3333, 0.5, 0.3448], ["H", 0.5, 0.8333, 0.3448], ["H", 0.6667, 0.6667, 0.3448], ["H", 0.6667, 0.1667, 0.3448], ["H", 0.8333, 0.5, 0.3448], ["H", 0.0, 0.8333, 0.3448], ["H", 1.0, 0.3333, 0.3448], ["Ga", 0.9975, 0.4991, 0.9998], ["Ga", 0.166, 0.8368, 0.001], ["Ga", 0.9931, 0.999, 0.0001], ["Ga", 0.1664, 0.3324, 0.001], ["Ga", 0.3306, 0.6648, 0.001], ["Ga", 0.3305, 0.1646, 0.9995], ["Ga", 0.4992, 0.4991, 0.9996], ["Ga", 0.6639, 0.8303, 0.9986], ["Ga", 0.4957, 0.0008, 0.0006], ["Ga", 0.6661, 0.3336, 0.9999], ["Ga", 0.8323, 0.6654, 0.0002], ["Ga", 0.8285, 0.1636, 0.0002], ["N", 0.164, 0.6668, 0.0135], ["N", 0.3323, 0.0017, 0.0149], ["N", 0.1629, 0.1646, 0.0134], ["N", 0.3328, 0.4997, 0.0143], ["N", 0.4975, 0.8328, 0.0131], ["N", 0.4984, 0.332, 0.0135], ["N", 0.6653, 0.6657, 0.0135], ["N", 0.8273, 0.9973, 0.0142], ["N", 0.6638, 0.1657, 0.014], ["N", 0.8335, 0.4995, 0.0141], ["N", 0.9972, 0.8343, 0.0141], ["N", 0.9978, 0.3317, 0.0132], ["Ga", 0.1661, 0.6668, 0.0558], ["Ga", 0.3335, 0.0007, 0.0562], ["Ga", 0.1662, 0.166, 0.0557], ["Ga", 0.3339, 0.5001, 0.0561], ["Ga", 0.5003, 0.8336, 0.0555], ["Ga", 0.4999, 0.3331, 0.0555], ["Ga", 0.6666, 0.6668, 0.0555], ["Ga", 0.8323, 0.9993, 0.0558], ["Ga", 0.6663, 0.1667, 0.0558], ["Ga", 0.8334, 0.5, 0.0559], ["Ga", 0.9994, 0.8335, 0.0558], ["Ga", 0.9995, 0.3331, 0.0556], ["N", 0.0, 0.5, 0.0697], ["N", 0.1667, 0.8333, 0.0697], ["N", 0.0, 0.0, 0.0697], ["N", 0.1667, 0.3333, 0.0697], ["N", 0.3333, 0.6667, 0.0697], ["N", 0.3333, 0.1667, 0.0697], ["N", 0.5, 0.5, 0.0697], ["N", 0.6667, 0.8333, 0.0697], ["N", 0.5, 0.0, 0.0697], ["N", 0.6667, 0.3333, 0.0697], ["N", 0.8333, 0.6667, 0.0697], ["N", 0.8333, 0.1667, 0.0697], ["Ga", 0.0, 0.5, 0.1119], ["Ga", 0.1667, 0.8333, 0.1119], ["Ga", 0.0, 0.0, 0.1119], ["Ga", 0.1667, 0.3333, 0.1119], ["Ga", 0.3333, 0.6667, 0.1119], ["Ga", 0.3333, 0.1667, 0.1119], ["Ga", 0.5, 0.5, 0.1119], ["Ga", 0.6667, 0.8333, 0.1119], ["Ga", 0.5, 0.0, 0.1119], ["Ga", 0.6667, 0.3333, 0.1119], ["Ga", 0.8333, 0.6667, 0.1119], ["Ga", 0.8333, 0.1667, 0.1119], ["N", 0.1667, 0.6667, 0.1257], ["N", 0.3333, 1.0, 0.1257], ["N", 0.1667, 0.1667, 0.1257], ["N", 0.3333, 0.5, 0.1257], ["N", 0.5, 0.8333, 0.1257], ["N", 0.5, 0.3333, 0.1257], ["N", 0.6667, 0.6667, 0.1257], ["N", 0.8333, 1.0, 0.1257], ["N", 0.6667, 0.1667, 0.1257], ["N", 0.8333, 0.5, 0.1257], ["N", 0.0, 0.8333, 0.1257], ["N", 1.0, 0.3333, 0.1257], ["Ga", 0.1667, 0.6667, 0.1678], ["Ga", 0.3333, 1.0, 0.1678], ["Ga", 0.1667, 0.1667, 0.1678], ["Ga", 0.3333, 0.5, 0.1678], ["Ga", 0.5, 0.8333, 0.1678], ["Ga", 0.5, 0.3333, 0.1678], ["Ga", 0.6667, 0.6667, 0.1678], ["Ga", 0.8333, 1.0, 0.1678], ["Ga", 0.6667, 0.1667, 0.1678], ["Ga", 0.8333, 0.5, 0.1678], ["Ga", 0.0, 0.8333, 0.1678], ["Ga", 1.0, 0.3333, 0.1678], ["N", 0.0, 0.5, 0.1816], ["N", 0.1667, 0.8333, 0.1816], ["N", 0.0, 0.0, 0.1816], ["N", 0.1667, 0.3333, 0.1816], ["N", 0.3333, 0.6667, 0.1816], ["N", 0.3333, 0.1667, 0.1816], ["N", 0.5, 0.5, 0.1816], ["N", 0.6667, 0.8333, 0.1816], ["N", 0.5, 0.0, 0.1816], ["N", 0.6667, 0.3333, 0.1816], ["N", 0.8333, 0.6667, 0.1816], ["N", 0.8333, 0.1667, 0.1816], ["Ga", 0.0, 0.5, 0.2238], ["Ga", 0.1667, 0.8333, 0.2238], ["Ga", 0.0, 0.0, 0.2238], ["Ga", 0.1667, 0.3333, 0.2238], ["Ga", 0.3333, 0.6667, 0.2238], ["Ga", 0.3333, 0.1667, 0.2238], ["Ga", 0.5, 0.5, 0.2238], ["Ga", 0.6667, 0.8333, 0.2238], ["Ga", 0.5, 0.0, 0.2238], ["Ga", 0.6667, 0.3333, 0.2238], ["Ga", 0.8333, 0.6667, 0.2238], ["Ga", 0.8333, 0.1667, 0.2238], ["N", 0.1667, 0.6667, 0.2376], ["N", 0.3333, 1.0, 0.2376], ["N", 0.1667, 0.1667, 0.2376], ["N", 0.3333, 0.5, 0.2376], ["N", 0.5, 0.8333, 0.2376], ["N", 0.5, 0.3333, 0.2376], ["N", 0.6667, 0.6667, 0.2376], ["N", 0.8333, 1.0, 0.2376], ["N", 0.6667, 0.1667, 0.2376], ["N", 0.8333, 0.5, 0.2376], ["N", 0.0, 0.8333, 0.2376], ["N", 1.0, 0.3333, 0.2376], ["H", 0.3333, 1.0, 0.2595], ["H", 0.1667, 0.1667, 0.2595], ["H", 0.3333, 0.5, 0.2595], ["H", 0.5, 0.8333, 0.2595], ["H", 0.6667, 0.6667, 0.2595], ["H", 0.6667, 0.1667, 0.2595], ["H", 0.8333, 0.5, 0.2595], ["H", 0.0, 0.8333, 0.2595], ["H", 1.0, 0.3333, 0.2595], ["O", 0.1793, 0.334, 0.6442], ["O", 0.7229, 0.3361, 0.6431], ["O", 0.9986, 0.7987, 0.8627], ["Sc", 0.6425, 0.9198, 0.8766], ["O", 0.7152, 0.3899, 0.8543], ["Ti", 0.6311, 0.7094, 0.8351], ["O", 0.8455, 0.6624, 0.9608], ["O", 0.7886, 0.3219, 0.9091], ["Sc", 0.4717, 0.8291, 0.9369], ["O", 0.1835, 0.7909, 0.7538], ["O", 0.6941, 0.3376, 0.961], ["O", 0.5065, 0.7558, 0.853], ["Sc", 0.3383, 0.3277, 0.9362], ["O", 0.1863, 0.3543, 0.9607], ["Sc", 0.2971, 0.7309, 0.7267], ["O", 0.9983, 0.1264, 0.6852], ["Sc", 0.6985, 0.4531, 0.7571], ["O", 0.0955, 0.1035, 0.8548], ["Ti", 0.8531, 0.7056, 0.8885], ["O", 0.6083, 0.7542, 0.7984], ["Ti", 0.4915, 0.6832, 0.6647], ["O", 0.4825, 0.5199, 0.8441], ["O", 0.7751, 0.8811, 0.8529], ["O", 0.9528, 0.33, 0.8594], ["O", 0.0068, 0.5121, 0.6437], ["O", 0.3181, 0.6535, 0.9604], ["O", 0.9548, 0.5604, 0.8171], ["Sc", 0.1783, 0.4065, 0.7707], ["O", 0.0415, 0.3986, 0.6882], ["O", 0.6474, 0.8193, 0.9587], ["O", 0.3192, 0.8506, 0.9144], ["O", 0.2389, 0.0921, 0.7474], ["O", 0.3501, 0.6938, 0.6398], ["O", 0.6651, 0.0985, 0.8635], ["Ti", 0.3626, 0.2124, 0.7182], ["Sc", 0.3757, 0.5775, 0.8769], ["Sc", 0.8383, 0.4981, 0.9354], ["O", 0.7667, 0.9119, 0.7465], ["O", 0.4948, 0.4943, 0.9602], ["O", 0.2835, 0.3175, 0.7052], ["Sc", 0.0925, 0.5101, 0.8379], ["O", 0.9567, 0.9848, 0.9605], ["Ti", 0.7757, 0.2779, 0.8703], ["O", 0.9884, 0.685, 0.9108], ["O", 0.3318, 0.6408, 0.6905], ["O", 0.2052, 0.7998, 0.6978], ["Sc", 0.3054, 0.345, 0.8236], ["Ti", 0.6295, 0.8637, 0.7217], ["O", 0.9219, 0.116, 0.9073], ["Sc", 0.0439, 0.085, 0.7601], ["Ti", 0.8639, 0.3371, 0.662], ["Ti", 0.1771, 0.8067, 0.8839], ["O", 0.3754, 0.4715, 0.7849], ["O", 0.2211, 0.2254, 0.9022], ["Sc", 0.6464, 0.1695, 0.9352], ["Sc", 0.6149, 0.6387, 0.9304], ["O", 0.8218, 0.8172, 0.9132], ["O", 0.1426, 0.248, 0.7956], ["Sc", 0.0027, 0.8455, 0.9408], ["Ti", 0.9555, 0.3566, 0.727], ["O", 0.4999, 0.5475, 0.6452], ["Sc", 0.1905, 0.6631, 0.6657], ["Ti", 0.1514, 0.9083, 0.7292], ["O", 0.467, 0.1524, 0.9153], ["Ti", 0.584, 0.0749, 0.688], ["Ti", 0.8244, 0.014, 0.9368], ["Ti", 0.2421, 0.1088, 0.8745], ["O", 0.1218, 0.5242, 0.7393], ["O", 0.3102, 0.1296, 0.6428], ["O", 0.3825, 0.2543, 0.8543], ["O", 0.6514, 0.9927, 0.9185], ["O", 0.8553, 0.3951, 0.7518], ["O", 0.6505, 0.8495, 0.6447], ["O", 0.6426, 0.6082, 0.7533], ["O", 0.7756, 0.268, 0.6966], ["O", 0.8079, 0.1401, 0.9607], ["O", 0.1684, 0.9701, 0.9114], ["Sc", 0.5573, 0.4234, 0.8732], ["O", 0.5126, 0.7254, 0.9073], ["O", 0.2162, 0.418, 0.8514], ["O", 0.2696, 0.9618, 0.8624], ["O", 0.989, 0.8916, 0.7372], ["O", 0.8486, 0.1724, 0.6431], ["O", 0.7198, 0.6158, 0.8589], ["O", 0.4548, 0.4724, 0.9034], ["O", 0.6601, 0.4309, 0.7987], ["O", 0.4617, 0.7288, 0.7458], ["O", 0.0096, 0.495, 0.9589], ["O", 0.1919, 0.6684, 0.8663], ["Ti", 0.299, 0.0012, 0.6668], ["O", 0.1706, 0.8719, 0.9626], ["Sc", 0.9521, 0.9144, 0.8337], ["Ti", 0.8454, 0.017, 0.663], ["O", 0.6104, 0.7323, 0.6963], ["O", 0.2027, 0.0287, 0.6951], ["O", 0.3244, 0.165, 0.96], ["O", 0.969, 0.96, 0.7921], ["O", 0.1862, 0.4654, 0.9077], ["Ti", 0.324, 0.0111, 0.9347], ["Sc", 0.0781, 0.2596, 0.8813], ["Sc", 0.0323, 0.5952, 0.7721], ["O", 0.1465, 0.5237, 0.7968], ["O", 0.4598, 0.1395, 0.6938], ["O", 0.4792, 0.0014, 0.9605], ["O", 0.0151, 0.2482, 0.7438], ["O", 0.9309, 0.947, 0.6409], ["O", 0.4949, 0.0111, 0.651], ["Sc", 0.8294, 0.7817, 0.7689], ["O", 0.7191, 0.0072, 0.6919], ["O", 0.712, 0.5363, 0.9094], ["Ti", 0.7854, 0.5399, 0.8242], ["O", 0.1924, 0.8351, 0.6433], ["Ti", 0.1673, 0.496, 0.9441], ["Ti", 0.1433, 0.3018, 0.6815], ["Ti", 0.5128, 0.6328, 0.7702], ["O", 0.5155, 0.3224, 0.7366], ["O", 0.884, 0.6365, 0.7625], ["O", 0.8079, 0.718, 0.8134], ["O", 0.4952, 0.9365, 0.7146]]}, "definitions": "The barrier for holes is the channel's valence edge less the insulator's, and that for electrons is the insulator's conduction edge less the channel's. By our own rule, the glass's valence edge passes over one filled level for every 20 anions, which in oxides usually puts it 0.2 to 0.7 eV under the highest, and with nitrogen can put it further. Its conduction edge passes over up to as many empty levels that are spread over fewer than ten atoms.", "run_times": ["r²SCAN and HSE06 on the channel's crystal (4 atoms): 11 s on 16 vCPUs (Intel Xeon).", "melt, quench and vibrations of the glass with PET-MAD, 6 runs (110 atoms): 2,311 to 3,301 s each on 4 vCPUs (AMD EPYC).", "r²SCAN relaxation of the glass in the DFT code, 6 runs (110 atoms): 186 to 826 s each on 16 vCPUs (AMD EPYC, Intel Xeon).", "levels of the glass in the DFT code, once with HSE06 and twice with dielectric-dependent PBE0, 6 runs (110 atoms): 238 to 871 s each on 16 vCPUs (AMD EPYC, Intel Xeon).", "melt and quench of the insulator on the channel with PET-MAD, 10 runs (287 atoms): 750 to 1,687 s each on 16 vCPUs (AMD EPYC, Intel Xeon).", "r²SCAN relaxation of the stack in the DFT code, 10 runs (377 atoms): 358 to 1,179 s each on 16 vCPUs (AMD EPYC, Intel Xeon)."]}